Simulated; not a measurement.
{"formula": "ErFe2Ge2", "space_group": "I4/mmm", "property": "surface energy and work function", "of": {"face": "(1 0 1)", "terminations": ["Er, with Fe at 0.92 Å beneath it as cut", "Fe, with Ge at 0.50 Å beneath it as cut"]}, "method": {"name": "r²SCAN on a slab", "program": "our DFT code", "known_error": "In our r²SCAN tests on four faces of Fe and Ni, work functions were 0.25 to 1.0 eV too low, and Fe's mean surface energy matched measurement; other magnets' are untested."}, "notes": ["The slab was started in the crystal's magnetic order, and no other was tried at the face.", "The surface stress is rough: in our test on one face of a metal, it went from 0.8 to 1.9 N/m with the mesh and the thickness.", "The moments are sizes, for each element's outermost atoms, however deep those lie. Each is within a sphere whose radius is about 0.4 of its atom's shortest bond, so a change in that bond at the face changes the value by that alone.", "The cut breaks 17.9 Er–Fe (3.34 Å), 17.9 Er–Ge (3.01 Å), 8.9 Fe–Fe (2.75 Å) and 8.9 Fe–Ge (2.45 Å) bonds per nm², for the two new faces together.", "The slab's two sides differ, so its energy and stress are their means, and any pair of numbers is in the order of the terminations.", "The slab is bare and stoichiometric. A learned potential (PET-OMat) chose its cut and starting positions, from which r²SCAN relaxed it, with its middle held. A reconstruction may have been missed, and no other thickness was tried.", "The remaining notes are on the crystal's structure and ground state.", "Er is calculated as trivalent, with its 4f electrons held in the core, so their moment and levels are left out. Its PAW file is pslibrary's, regenerated with an added f projector that was set by agreement with VASP.", "r²SCAN can give a metal moments that are too large, or that the real one lacks, and can choose the wrong order."], "values": {"mean_surface_energy_J_per_m2": 1.68, "work_function_eV": [2.76, 4.46], "mean_tensile_surface_stress_averaged_over_directions_N_per_m": -0.2, "outer_atoms_move_out_from_slab_middle_A": [{"Er": -0.27}, {"Fe": -0.47}], "moment_within_spheres_of_topmost_atoms_μB": [{"Fe": 2.64}, {"Fe": 2.63}], "their_moment_within_spheres_in_the_crystal_μB": [{"Fe": 2.75}, {"Fe": 2.75}]}, "structure": {"cell": {"a": 3.887, "c": 10.851}, "sites": [["Er", "2a", 0, 0, 0], ["Fe", "4d", 0, 0.5, 0.25], ["Ge", "4e", 0, 0, 0.3867]], "relaxed_in": "r²SCAN", "starting_structure": "a calculated one from the Materials Project", "slab": {"atoms": 15, "thickness_A": 11.0, "surface_cell": {"a": 3.89, "b": 6.08, "gamma": 108.6}}}, "ground_state": {"method": "r²SCAN", "program": "our DFT code", "energy_above_hull_meV_per_atom": 0, "magnetic_order_without_4f_moments": "ferromagnetic"}, "notes_on_the_results": {"notes": ["Another cut of this face gives 1.68 J/m²."]}, "run_times": {"this_property": ["The learned potential PET-OMat, first guess at the structure, which DFT may not use (5 atoms): 8 s on 4 vCPUs (Intel Xeon).", "The learned potential PET-OMat, screening and relaxations of candidate slabs, 3 runs (at most 96 atoms): from 22 s (1 face) to 92 s (12 faces) on 16 vCPUs, summing to 2.3 min.", "Our DFT code, r²SCAN relaxation in a fixed cell, 5 runs (spin-polarised, cell with vacuum): from 35 s (10 atoms, 100 k-points, 5 steps) to 2.4 min (20 atoms, 50 k-points, 5 steps) on 16 vCPUs, summing to 6.8 min.", "Our DFT code, r²SCAN single point, 7 runs (spin-polarised): from 25 s (5 atoms, 3,528 k-points) to 3.3 min (30 atoms, 70 k-points, cell with vacuum) on 16 vCPUs, summing to 8.9 min.", "Our DFT code, r²SCAN single point, 3 runs (spin-polarised): from 70 s (5 atoms, 2,352 k-points) to 2.2 min (5 atoms, 2,450 k-points) on 4 vCPUs (Intel Xeon), summing to 4.8 min.", "Together these used 5.1 vCPU-hours.", "These runs were for 5 cuts of its faces together."]}}